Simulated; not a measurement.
{"material": "PdTe", "space_group": "P6_3/mmc (194)", "method": "Plane-wave PAW DFT in our DFT code, on a perfect, fully ordered crystal, which may really be disordered, or stable only at another pressure or temperature. The main method, r²SCAN, relaxed it at 0 K within its space group, and searched its primitive cell for a lower electronic or magnetic state. Its Fermi surface is in r²SCAN, PBEsol, LAK (the meta-GGA of Lebeda, Aschebrock and Kümmel), HSE06 and r²SCAN with spin–orbit coupling, all from that structure and any moments, with no further search. Spin–orbit coupling is left out unless it's named. The interpolated bands were cut into sheets at a row of energies, for a thermal mean at 295 K, and Chambers's formula was summed over the electrons' semiclassical orbits on them, without magnetic breakdown. Except in any section on phonons, the scattering isn't calculated. Every state is assumed to have either the same mean free path λ or the same relaxation time, whose size then cancels from the weak-field Hall coefficient. In r²SCAN, PBEsol, LAK, HSE06 and r²SCAN with spin–orbit coupling the sheets are the program's coarser ones, since the run with the usual ones failed. The Hall tensors for assumed scattering in r²SCAN, PBEsol, LAK, HSE06 and r²SCAN with spin–orbit coupling, at 295 K, and any bands' parts of them, come instead from further runs, in which our own code summed the weak-field limit of Chambers's formula over the sheets' triangles, with no orbits. Those sheets were cut at the usual accuracy, though in r²SCAN with spin–orbit coupling without the program's optional refinement.", "definitions": "The Hall tensor R is that of E = (R B) × J, and is negative for electrons. Its mean is a third of its trace. The Hall density is 1/|eR|, from that mean, and counts the carriers only for a single round pocket. ρλ is the resistivity times an equal path, and its mean is that of the mean conductivity. The Hall mobility is the size of the mean R over the mean resistivity, so in an anisotropic metal it mixes directions. It's left out where the anisotropy is extreme, or puts it above the mobility for every choice of axes. The ballistic conductance is per area of the named plane. x lies along a, y in the plane of a and b, and z at right angles to both.", "tests": "Our tests, as shares of a Hall tensor's largest component (or of 0.5e-10 m³/C, if that is more), for assumed scattering: in the main method, finer meshes and sheets moved about 4,000 metals' tensors at 0 K by a median 0.3%, about one in 100 by over 10%, and the worst by 56%. Our own sum over the triangles stands in for the orbits where the usual sheets failed, where ρλ differs over tenfold between directions, or where the tensors at 0 and 295 K lie very far apart. In PBEsol, VASP with BoltzTraP2 repeated 131 cells of up to 8 atoms within a median 2.5% for equal paths and 5% for equal times, though a tenth were over about 20% off, and the worst 73%. The finer settings moved the mean transverse magnetoresistance at 100 T nm by a median 0.3% of itself and up to 20%, where it's over 0.001%. HSE06's k-mesh is twice as coarse as the others', and neither it nor the phonons' meshes were tested.", "lab_check": "Our Hall coefficients missed their lab check, which was fixed beforehand for equal paths. In 15 nonmagnetic compounds at room temperature, two of them silicides and none an aluminide, the main method's differed from the measured ones by a median 59%, with one sign wrong, and 5 of 14 elements' signs were wrong too. For equal times the compounds' differed by 57%, with no sign wrong. With the phonons' own scattering they differed by 39%, with no sign wrong, in the 14 that gave a value. Most of the measurements are of films or were read off figures, and three doubtful ones were left out. Other studies of three of our worst misses, which we looked for only afterwards, differ from those used by up to tenfold and lie nearer to ours, so these figures may overstate our errors up to twofold.", "series": ["The Pd–Te system: Hall coefficients", "Crystals in P6_3/mmc with 2 Te and 2 X in the primitive cell: Hall coefficients", "Crystals in P6_3/mmc with 2 Pd and 2 X in the primitive cell: Hall coefficients"], "doubts": ["Some of these results are doubtful; see the notes after them."], "with_the_phonons'_scattering": {"method": "The linearised Boltzmann equation was solved at 295 K, at each functional's own 0 K lattice and without spin–orbit coupling, with harmonic phonons and their couplings from density-functional perturbation theory. It leaves out thermal expansion, anharmonicity, defects and all other scattering. The mean free path is ρλ over the resistivity, averaged over three axes.", "doubts": ["Some of these results are doubtful; see the notes after them."], "by_method": {"r²SCAN": {"Hall_coefficient_1e-10_m3_C": {"field along a": 1.36, "field along c": -1.81, "mean": 0.305}, "resistivity_uohm_cm": {"along a": 35.3, "along c": 22.7, "mean": 29.8}, "mean_free_path_nm": 3.75, "Hall_mobility_cm2_V_s": 1.0, "cell_lengths_A": [4.182, 4.182, 5.74]}, "PBEsol": {"Hall_coefficient_1e-10_m3_C": {"field along a": 1.16, "field along c": -1.74, "mean": 0.193}, "resistivity_uohm_cm": {"along a": 28.2, "along c": 18.4, "mean": 23.9}, "mean_free_path_nm": 4.41, "Hall_mobility_cm2_V_s": 0.81, "cell_lengths_A": [4.158, 4.158, 5.616]}, "RPBE": {"Hall_coefficient_1e-10_m3_C": {"field along a": 1.29, "field along c": -1.31, "mean": 0.424}, "resistivity_uohm_cm": {"along a": 34.4, "along c": 23.0, "mean": 29.5}, "mean_free_path_nm": 3.81, "Hall_mobility_cm2_V_s": 1.4, "cell_lengths_A": [4.246, 4.246, 5.804]}}, "the_resistivity's_lab_check": "This method missed its lab check. At room temperature the main method differed from the measured phonon-limited resistivities of 10 compounds by a factor of 1.6 on average (7 too low). Studies of one compound can differ by 70%. It differed from 16 less certain values, most of which include defects' resistance, by a factor of 1.9 on average (15 too low).", "notes_on_the_results": {"doubts": ["In r²SCAN, PBEsol and RPBE the resistivity hadn't converged with the scattering's mesh."]}}, "Hall_coefficient_at_295_K_for_assumed_scattering_1e-10_m3_C": {"r²SCAN": {"equal_mean_free_paths": {"field along a": -0.269, "field along c": -3.09, "mean": -1.21}, "equal_relaxation_times": {"field along a": 1.9, "field along c": -1.3, "mean": 0.835}}, "PBEsol": {"equal_mean_free_paths": {"field along a": 0.124, "field along c": -2.5, "mean": -0.75}, "equal_relaxation_times": {"field along a": 1.88, "field along c": -1.11, "mean": 0.881}}, "LAK": {"equal_mean_free_paths": {"field along a": -0.511, "field along c": -3.31, "mean": -1.44}, "equal_relaxation_times": {"field along a": 1.93, "field along c": -1.48, "mean": 0.791}}, "HSE06": {"equal_mean_free_paths": {"field along a": -0.543, "field along c": -3.03, "mean": -1.37}, "equal_relaxation_times": {"field along a": 1.86, "field along c": -1.36, "mean": 0.791}}, "r²SCAN with spin–orbit coupling": {"equal_mean_free_paths": {"field along a": -0.549, "field along c": -3.82, "mean": -1.64}, "equal_relaxation_times": {"field along a": 2.08, "field along c": -1.66, "mean": 0.836}}}, "its_mean_for_equal_paths": {"sign": "All 5 methods with a value have it negative, though they share that assumption.", "range_across_methods_1e-10_m3_C": 0.89, "as_percent_of_their_mean_size": 69.0, "equal_times_give_the_opposite_sign_in": ["r²SCAN", "PBEsol", "LAK", "HSE06", "r²SCAN with spin–orbit coupling"]}, "by_band_in_r²SCAN_for_equal_paths": {"about": "The bands near the Fermi level, upwards in energy, but for those with next to no part. Two that a screw axis sticks together on a face of the zone count as one.", "bands": [{"percent_of_the_conductivity": 32.3, "part_of_the_mean_Hall_coefficient_1e-10_m3_C": 2.23}, {"percent_of_the_conductivity": 67.7, "part_of_the_mean_Hall_coefficient_1e-10_m3_C": -3.44}]}, "magnetoresistance": {"about": "The rise of the resistivity in a field, in % and to no finer than 0.001, for equal paths. It depends only on the field times the path. A mean is over fields and currents along x, y and z. These values have no lab check.", "transverse_mean": {"r²SCAN": {"100 T nm": 2.6, "1000 T nm": 50.0}, "PBEsol": {"100 T nm": 2.5, "1000 T nm": 47.0}, "LAK": {"100 T nm": 2.6, "1000 T nm": 51.0}, "HSE06": {"100 T nm": 2.6, "1000 T nm": 49.0}, "r²SCAN with spin–orbit coupling": {"100 T nm": 2.2, "1000 T nm": 46.0}}, "longitudinal_mean": {"r²SCAN": {"100 T nm": 1.6, "1000 T nm": 25.0}, "PBEsol": {"100 T nm": 1.4, "1000 T nm": 22.0}, "LAK": {"100 T nm": 1.5, "1000 T nm": 25.0}, "HSE06": {"100 T nm": 1.5, "1000 T nm": 24.0}, "r²SCAN with spin–orbit coupling": {"100 T nm": 1.3, "1000 T nm": 22.0}}, "in_r²SCAN_at_100_T_nm": {"field along x": {"current along x": 1.9, "current along y": 3.3, "current along z": 2.8}, "field along y": {"current along x": 3.3, "current along y": 1.7, "current along z": 2.7}, "field along z": {"current along x": 1.9, "current along y": 1.9, "current along z": 1.2}}}, "Fermi_surface": {"r²SCAN": {"rho_lambda_1e-16_ohm_m2": {"along a": 14.0, "along c": 7.61, "mean": 10.9}, "mean_speed_1e5_m_s": 7.27, "ballistic_conductance_1e15_S_m2": {"(0001)": 0.897, "(10-10)": 0.587, "(11-20)": 0.613, "(10-11)": 0.665}}, "PBEsol": {"rho_lambda_1e-16_ohm_m2": {"along a": 13.6, "along c": 7.57, "mean": 10.7}, "mean_speed_1e5_m_s": 7.24, "ballistic_conductance_1e15_S_m2": {"(0001)": 0.908, "(10-10)": 0.601, "(11-20)": 0.631, "(10-11)": 0.678}}, "LAK": {"rho_lambda_1e-16_ohm_m2": {"along a": 14.2, "along c": 7.68, "mean": 11.1}, "mean_speed_1e5_m_s": 7.26, "ballistic_conductance_1e15_S_m2": {"(0001)": 0.887, "(10-10)": 0.581, "(11-20)": 0.606, "(10-11)": 0.658}}, "HSE06": {"rho_lambda_1e-16_ohm_m2": {"along a": 13.9, "along c": 7.69, "mean": 11.0}, "mean_speed_1e5_m_s": 8.29, "ballistic_conductance_1e15_S_m2": {"(0001)": 0.891, "(10-10)": 0.59, "(11-20)": 0.615, "(10-11)": 0.664}}, "r²SCAN with spin–orbit coupling": {"rho_lambda_1e-16_ohm_m2": {"along a": 14.6, "along c": 8.4, "mean": 11.7}, "mean_speed_1e5_m_s": 6.74, "ballistic_conductance_1e15_S_m2": {"(0001)": 0.823, "(10-10)": 0.557, "(11-20)": 0.581, "(10-11)": 0.62}}}, "at_0_K": {"Hall_coefficient_1e-10_m3_C": {"r²SCAN": {"equal_mean_free_paths": {"field along a": -1.19, "field along c": -3.78, "mean": -2.05}, "equal_relaxation_times": {"field along a": 1.75, "field along c": -1.45, "mean": 0.682}}}, "largest_change_of_a_component_with_finer_meshes_and_sheets_in_r²SCAN": {"equal_mean_free_paths": {"1e-10_m3_C": 0.015, "percent_of_the_largest_component": 0.4}, "equal_relaxation_times": {"1e-10_m3_C": 0.004, "percent_of_the_largest_component": 0.3}}}, "copper_calculated_likewise": {"Hall_coefficient_at_295_K_1e-10_m3_C": {"with_the_phonons'_scattering": {"r²SCAN": -0.399, "PBEsol": -0.389, "RPBE": -0.477}, "equal_mean_free_paths": {"r²SCAN": -0.357, "PBEsol": -0.358, "LAK": -0.35, "HSE06": -0.375}, "equal_relaxation_times": {"r²SCAN": -0.452, "PBEsol": -0.453, "LAK": -0.444, "HSE06": -0.472}}, "transverse_magnetoresistance_at_100_T_nm_percent": {"r²SCAN": 0.027, "PBEsol": 0.027, "LAK": 0.027, "HSE06": 0.028}}, "structure_in_r²SCAN": {"conventional_cell": {"lengths_A": [4.1821, 4.1821, 5.7397], "angles_deg": [90.0, 90.0, 120.0]}, "primitive_vectors_A": [[4.1821, 0.0, 0.0], [-2.091, 3.6218, 0.0], [0.0, 0.0, 5.7397]], "fractional_sites": [["Pd", 0.0, 0.0, 0.0], ["Pd", 0.0, 0.0, 0.5], ["Te", 0.3333, 0.6667, 0.25], ["Te", 0.6667, 0.3333, 0.75]]}, "notes_on_the_results": {"doubts": ["The mean Hall coefficient's sign depends on the scattering: r²SCAN's for equal paths is the opposite of that for equal times and the phonons' own scattering in r²SCAN, PBEsol and RPBE, and so may be wrong.", "In r²SCAN its bands' parts of the mean Hall coefficient for equal paths nearly cancel, so unequal scattering could change even its sign."]}, "run_times": ["r²SCAN relaxation of the crystal, with a search for lower electronic states, in our DFT code (4 atoms): 34 s on 32 vCPUs (AMD EPYC).", "r²SCAN Fermi sheets at 295 K, with their orbits in a magnetic field, in our DFT code, in which at least one calculation stopped for want of memory: 41 s on 16 vCPUs (Intel Xeon).", "r²SCAN Fermi sheets at 295 K, with their orbits in a magnetic field, in our DFT code (4 atoms): 140 s on 16 vCPUs (Intel Xeon).", "r²SCAN Fermi sheets at 0 K, with their orbits in a magnetic field, in our DFT code (4 atoms): 93 s on 16 vCPUs (AMD EPYC 9755).", "PBEsol Fermi sheets at 295 K, with their orbits in a magnetic field, in our DFT code, in which at least one calculation stopped for want of memory: 20 s on 16 vCPUs (Intel Xeon).", "PBEsol Fermi sheets at 295 K, with their orbits in a magnetic field, in our DFT code (4 atoms): 104 s on 16 vCPUs (AMD EPYC 9755).", "LAK Fermi sheets at 295 K, with their orbits in a magnetic field, in our DFT code, in which at least one calculation stopped for want of memory: 52 s on 16 vCPUs (Intel Xeon).", "LAK Fermi sheets at 295 K, with their orbits in a magnetic field, in our DFT code (4 atoms): 116 s on 16 vCPUs (AMD EPYC 9755).", "HSE06 Fermi sheets at 295 K, with their orbits in a magnetic field, in our DFT code, in which at least one calculation stopped for want of memory: 29 s on 16 vCPUs (AMD EPYC 9R45).", "HSE06 Fermi sheets at 295 K, with their orbits in a magnetic field, in our DFT code (4 atoms): 110 s on 16 vCPUs (AMD EPYC 9755).", "r²SCAN with spin–orbit coupling Fermi sheets at 295 K, with their orbits in a magnetic field, in our DFT code, in which at least one calculation stopped for want of memory: 29 s on 16 vCPUs (AMD EPYC).", "r²SCAN with spin–orbit coupling Fermi sheets at 295 K, with their orbits in a magnetic field, in our DFT code (4 atoms): 97 s on 16 vCPUs (AMD EPYC 9755).", "r²SCAN Fermi sheets at 0 K, with their orbits in a magnetic field, in our DFT code, in which at least one calculation stopped for want of memory: 20 s on 16 vCPUs (AMD EPYC).", "r²SCAN Fermi sheets at 0 K, with their orbits in a magnetic field, in our DFT code (4 atoms): 66 s on 32 vCPUs (AMD EPYC).", "r²SCAN phonons and their Hall coefficient, in our DFT code (4 atoms): 666 s on 32 vCPUs (AMD EPYC).", "PBEsol relaxation of the crystal, with a search for lower electronic states, in our DFT code (4 atoms): 28 s on 32 vCPUs (AMD EPYC).", "PBEsol phonons and their Hall coefficient, in our DFT code (4 atoms): 1,799 s on 32 vCPUs (Intel Xeon).", "RPBE relaxation of the crystal, with a search for lower electronic states, in our DFT code (4 atoms): 21 s on 32 vCPUs (AMD EPYC).", "RPBE phonons and their Hall coefficient, in our DFT code (4 atoms): 1,200 s on 32 vCPUs (Intel Xeon).", "r²SCAN Fermi sheets at 295 K, for the sum over their triangles, in our DFT code (4 atoms): 1,710 s on 16 vCPUs (Intel Xeon).", "PBEsol Fermi sheets at 295 K, for the sum over their triangles, in our DFT code (4 atoms): 18 s on 16 vCPUs (AMD EPYC).", "PBEsol Fermi sheets at 295 K, for the sum over their triangles, in our DFT code, in which at least one calculation stopped for want of memory (4 atoms): 47 s on 16 vCPUs (Intel Xeon).", "PBEsol Fermi sheets at 295 K, for the sum over their triangles, in our DFT code (4 atoms): 1,076 s on 32 vCPUs (Intel Xeon).", "LAK Fermi sheets at 295 K, for the sum over their triangles, in our DFT code, 2 runs (4 atoms): 24 to 583 s each on 16 vCPUs (AMD EPYC).", "HSE06 Fermi sheets at 295 K, for the sum over their triangles, in our DFT code (4 atoms): 35 s on 16 vCPUs (AMD EPYC).", "HSE06 Fermi sheets at 295 K, for the sum over their triangles, in our DFT code, in which at least one calculation stopped for want of memory (4 atoms): 99 s on 16 vCPUs (Intel Xeon).", "HSE06 Fermi sheets at 295 K, for the sum over their triangles, in our DFT code (4 atoms): 1,242 s on 32 vCPUs (Intel Xeon).", "r²SCAN with spin–orbit coupling Fermi sheets at 295 K, for the sum over their triangles, in our DFT code (4 atoms): 108 s on 16 vCPUs (Intel Xeon)."]}